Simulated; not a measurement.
{"formula": "CuMg4O5", "space_group": "C2/m", "property": "surface energy and band edges", "of": {"face": "(6 0 -1)", "termination": "CuMg4O5, with CuMg4O5 at 2.06 Å beneath it as cut"}, "method": {"name": "r²SCAN on a slab, with HSE06 for the band edges that are marked so", "program": "dft", "known_error": "Magnets with a gap are untested, and on ten faces of other crystals ionisation energies were on average 0.8 eV too low in r²SCAN and 0.4 eV off in HSE06, and up to 1.7 and 1.1 too low."}, "notes": ["The slab was started in the crystal's magnetic order, and no other was tried at the face.", "The band edges are the crystal's own, and leave out the face's states in the gap.", "The moments are sizes, for each element's outermost atoms, however deep those lie. Each is within a sphere whose radius is about 0.4 of its atom's shortest bond, so a change in that bond at the face changes the value by that alone.", "The cut breaks 17.5 Mg–O (2.02 to 2.13 Å) and 4.4 Cu–O (1.97 Å) bonds per nm², for the two new faces together.", "The slab's atoms weren't shaken in DFT, so any distortion that orders the orbitals at the face may have been missed. In our tests with a U on six faces whose ions have a choice of orbitals, shaking lowered two surface energies, by 12 and 23%.", "The slab is bare and stoichiometric. A learned potential (PET-OMat) chose its cut and starting positions, from which r²SCAN relaxed it, with its middle held. A reconstruction may have been missed.", "The remaining notes are on the crystal's structure and ground state.", "r²SCAN can choose the wrong magnetic order, or give one to a crystal that really has none."], "caution": "The crystal's structure or ground state is in some doubt; see the notes after the results.", "structure": {"cell": {"a": 15.136, "b": 4.151, "c": 3.013, "beta": 97.67}, "sites": [["Cu", "2a", 0, 0, 0], ["Mg", "4i", 0.2007, 0, 0.2177], ["Mg", "4i", 0.3995, 0, 0.3806], ["O", "2b", 0, 0.5, 0], ["O", "4i", 0.1038, 0, 0.6681], ["O", "4i", 0.2999, 0, 0.7848]], "relaxed_in": "r²SCAN", "starting_structure": "a calculated one from the Alexandria database", "slab": {"atoms": 200, "thickness_A": 20.6, "surface_cell": {"a": 8.3, "b": 11.18, "gamma": 79.3}}}, "values": {"surface_energy_J_per_m2": 1.15, "ionisation_energy_eV": 4.09, "electron_affinity_eV": 2.96, "ionisation_energy_hse06_eV": 5.37, "electron_affinity_hse06_eV": 1.74, "gap_at_face_eV": 0.54, "empty_surface_states_below_conduction_bottom_eV": 0.58, "tensile_surface_stress_averaged_over_directions_N_per_m": 5.2, "outer_atoms_move_out_from_slab_middle_A": {"O": 0.05, "Mg": -0.01, "Cu": 0.09}, "moment_within_spheres_of_topmost_atoms_μB": {"Cu": 0.59}, "their_moment_within_spheres_in_the_crystal_μB": {"Cu": 0.59}}, "ground_state": {"method": "r²SCAN", "program": "dft", "energy_above_hull_meV_per_atom": 37, "magnetic_order": "antiferromagnetic"}, "notes_on_the_results": {"notes": ["The remaining notes are on the crystal's structure and ground state.", "The crystal's relaxation began in space group Immm with 10 atoms in the primitive cell, and didn't keep that symmetry.", "Against the structure on which the magnetic orders were first compared, the lowest one's relaxation strains the crystal by up to 4.4% and shifts atoms by up to 0.19 Å.", "Without a U, the gap in r²SCAN of a compound with moments on an open d shell can be several times too narrow."]}, "run_times": {"this_property": ["The learned potential PET-OMat, first guess at the structure, which DFT may not use (40 atoms): 7 s on 4 vCPUs (AMD EPYC).", "The learned potential PET-OMat, screening and relaxations of candidate slabs, 5 runs: from 7 s (at most 96 atoms) to 8.2 min (at most 200 atoms, 11 faces) on 16 vCPUs (AMD EPYC), summing to 12 min.", "r²SCAN relaxation in a fixed cell, 6 runs (spin-polarised, cell with vacuum): from 98 s (200 atoms, 6 k-points, 5 steps) to 9.2 min (320 atoms, 4 k-points, 5 steps) on 16 vCPUs, summing to 25 min.", "r²SCAN single point, 10 runs (spin-polarised): from 51 s (40 atoms, 33 k-points) to 11 min (320 atoms, 6 k-points, cell with vacuum) on 16 vCPUs, summing to 36 min.", "r²SCAN single point with band energies, 4 runs (spin-polarised): from 13 s (40 atoms, 3×3×3 k-mesh, bands at 1 k-point) to 40 min (320 atoms, 6 k-points, bands at 14 k-points, cell with vacuum) on 16 vCPUs (Intel Xeon), summing to 71 min.", "HSE06 single point with band energies (40 atoms, 3×3×3 k-mesh, bands at 5 k-points, spin-polarised): 91 s on 32 vCPUs (Intel Xeon).", "HSE06 single point (120 atoms, 4 k-points, spin-polarised, cell with vacuum): 17 min on 16 vCPUs (Intel Xeon).", "Together these used 43 vCPU-hours.", "These runs were for 3 cuts of its faces together."]}}